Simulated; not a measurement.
{"formula": "SrCaTiO4", "space_group": "I4mm", "property": "large polarons", "method": {"name": "r²SCAN, by Fröhlich's model and Feynman's solution of it, from the band masses, the Born charges and the vibrations at Γ", "program": "dft", "known_error": "In our tests on six simple semiconductors and halides, the electrons' coupling lay within 20% of the value that follows from measurements in five (listed by Devreese, arXiv:cond-mat/0004497) and was half of it in CuCl (whose measured phonon we took from memory), and holes, edges of d or f bands and compounds of Pb, Bi or Po weren't tested."}, "notes": ["Masses are in electron masses, at the polar phonons' energy from each band edge, and α is the Fröhlich coupling. The model leaves out short-range forces, which can trap a carrier whatever its α.", "Here k is in the reciprocal vectors of the cell that is given.", "The remaining notes are on the crystal's structure and ground state.", "The gap in r²SCAN is typically 20 to 30% too narrow, by our tests."], "caution": "Some of these results are doubtful; see the notes after them.", "structure": {"cell": {"a": 3.854, "c": 12.252}, "sites": [["Sr", "2a", 0, 0, 0], ["Ca", "2a", 0, 0, 0.2915], ["Ti", "2a", 0, 0, 0.649], ["O", "2a", 0, 0, 0.4819], ["O", "2a", 0, 0, 0.806], ["O", "4b", 0, 0.5, 0.1496]], "relaxed_in": "r²SCAN", "starting_structure": "a calculated one from the Alexandria database"}, "values": {"electron_frohlich_coupling": 3.13, "electron_polaron_binding_meV": 215, "electron_polaron_mass_m_e": 2.0, "hole_frohlich_coupling": 4.21, "hole_polaron_binding_meV": 304, "hole_polaron_mass_m_e": 5.5, "mean_longitudinal_polar_phonon_meV": 67}, "ground_state": {"method": "r²SCAN", "program": "dft", "energy_above_hull_meV_per_atom": 53, "magnetic_order": "none"}, "notes_on_the_results": {"notes": ["ε∞ is 4.60 and ε₀ is too large to be sure of, and 1/ε∞ − 1/ε₀, as a mean over directions, is 0.212. The longitudinal polar modes that screen most lie between 34 and 96 meV.", "Electrons, at Γ: the conductivity mass is 0.67, and α uses ⟨√m⟩² = 0.98. Summed over the polar modes, α is 3.13, and with a mean phonon of 66 meV the length √(ħ/2mω) is 7.7 Å. The polaron is bound by 215 meV, and its mass is 2.0. With the band's anisotropy, the coupling adds to the polaron's mass, to first order, as α = 4.51 would in a round band. By direction and band, the masses run from about 0.43 to 87 or more, so one mass stands for them only roughly. Many carriers would lie further from the edge than the band was followed, so the conductivity mass and the polaron's mass are rough. At 0.51 Å⁻¹ from this edge the band is still within 0.01 eV of it, so these carriers' values are rough.", "Holes, at the zone-boundary point k = (0.5, 0.5, 0): the conductivity mass is 1.6, and α uses ⟨√m⟩² = 1.8. Summed over the polar modes, α is 4.21, and with a mean phonon of 68 meV the length √(ħ/2mω) is 5.6 Å. The polaron is bound by 304 meV, and its mass is 5.5. With the band's anisotropy, the coupling adds to the polaron's mass, to first order, as α = 5.07 would in a round band. By direction and band, the masses run from about 0.90 to 7.2 or more, so one mass stands for them only roughly. So heavy a carrier, with so short a length, may really be a small polaron, which this model doesn't describe.", "Each band within 0.12 eV of an edge is calculated out to 0.4 Å⁻¹ from it, and interpolated smoothly between the calculated directions. The conductivity mass is from the carriers' mean squared speed in those bands, by Boltzmann's weights. Their kT is set to two fifths of the phonons' energy, so that a parabolic band's current would be carried at that energy.", "For the coupling and the range of masses, a band is taken as a parabola in each direction, which understates α and the polaron's mass where it flattens further out. Where it doesn't reach the phonons' energy, the parabola is fitted where it comes nearest to that, and is rough. In the coupling, a split-off band counts by its Boltzmann factor at 300 K, or is left out if it's over 0.04 eV away and flat in some direction. A polaron's mass is the conductivity mass times the factor that Feynman's whole solution gives for the ellipsoid that best fits its band."]}, "run_times": {"this_property": ["r²SCAN DFPT Γ-point phonons, permittivity and Born charges with their ground state (7 atoms, 147 k-points, further k-points of its own for the field's response): 69 s on 4 vCPUs (Intel Xeon).", "r²SCAN single point with band energies, 2 runs (7 atoms, 100 k-points): 14 s (bands at 42 k-points) and 15 s (bands at 49 k-points) on 4 vCPUs (Intel Xeon).", "r²SCAN single point with band energies (7 atoms, 100 k-points, bands at 338 k-points): 30 s on 4 vCPUs (Intel Xeon).", "Together these used 8.5 vCPU-minutes."]}}